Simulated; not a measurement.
{"title": "C₂H₄(g) → C₂H₄*, at the two atoms of one dimer (bare Si and bare Si) on otherwise Cl-covered Si(001)-2×1", "sort": "addition to dangling bonds", "process": "epitaxy on Si from the vapour, or its doping, pretreatment or contamination", "equation": "C₂H₄(g) → C₂H₄*", "surface": "Cl-covered Si(001)-2×1: rows of dimers, eight to a cell. Each dangling bond bears Cl, except at the reacting site. The site is the two atoms of one dimer (Si and Si), which are bare. What it costs to uncover a site isn't counted. In the equation, * marks a group on the surface.", "molecules": ["ethylene"], "series": [{"series": "addition to dangling bonds, as the reaction changes (crystal: Si; face: (001)-2×1; cover of the other sites: Cl; at the two atoms of one dimer (bare Si and bare Si))", "what_changes": "the reaction", "here": "C₂H₄(g) → C₂H₄*"}, {"series": "addition to dangling bonds, as the cover of the other sites changes (reaction: C₂H₄(g) → C₂H₄*; crystal: Si; face: (001)-2×1; at the two atoms of one dimer (bare Si and bare Si))", "what_changes": "the cover of the other sites", "here": "Cl"}, {"series": "addition to dangling bonds, as the crystal changes (reaction: C₂H₄(g) → C₂H₄*; face: (001)-2×1; cover of the other sites: Cl; site: the two atoms of one dimer)", "what_changes": "the crystal", "here": "Si, at the two atoms of one dimer (bare Si and bare Si)"}, {"series": "addition to dangling bonds, as the site's atoms change (reaction: C₂H₄(g) → C₂H₄*; crystal: Si; face: (001)-2×1; cover of the other sites: Cl; site: the two atoms of one dimer)", "what_changes": "the site's atoms", "here": "at the two atoms of one dimer (bare Si and bare Si)"}], "method": {"slab": "The slab has 7 atomic layers, and was built at the bulk's r²SCAN+rVV10 lattice constants. Its lowest two layers are held, as is the underside's ending of H. The top's reconstruction and cover were chosen, and weren't tested against others. For this record DFT relaxed all but the 64 held atoms of the slab's 158 (Si₁₁₂H₃₂Cl₁₄), in a periodic cell of 15.37 by 15.37 Å at 90° (2.36 nm²) that is 25 Å high. Any DFT that went into making the slab beforehand, as for its lattice constants, was done in our DFT code, another plane-wave PAW code.", "dft": "Plane-wave PAW DFT in VASP 6.6.1, with a cutoff of 500 eV, the single k-point (0.25, 0.25), Gaussian smearing of 0.02 eV and a dipole correction. Each gas is one molecule in a box, at the same cutoff. The PAW datasets are VASP's C_GW_new, Cl_h, H_GW and Si, whose projectors are applied in real space on slabs. Structures were converged on r²SCAN+rVV10's own forces, to 0.03 eV/Å unless a doubt says otherwise, by our optimiser, in which a learned potential only chooses the next point. Each energy is then a single point from a fresh start, with its total moment held at a whole number. Where a closed shell on a slab had orbitals that polarise easily, or a narrow gap, a start with opposed moments was tried too, and a triplet if that won, if the gap was narrow or, in r²SCAN+rVV10, if one atom had filled and empty levels close together. A molecule with a small gap was tried at other total moments. Other methods began from r²SCAN+rVV10's moments, and on a slab kept an open shell's total. The lowest state is given, and that search can miss a lower one. The values in HSE06-D3(BJ), rev-vdW-DF2 and RPBE are such single points on r²SCAN+rVV10's structures, and not those methods' own minima or saddles. RPBE has no dispersion term, so can put a state that dispersion binds, as it does a large adsorbed molecule, far too high. Short launches in RPBE start each run, seed its spins, and print the charges of r²SCAN+rVV10's orbitals, which they then hold still. Their energies and forces, of which VASP can warn, aren't used.", "search": "Paths were searched with the potential PET-MAD (PET-MAD-S 1.6, learned from r²SCAN without spin), with D3(BJ) added. From 1 choice of reacting atoms it relaxed 80 poses with the bonds half made, tried to climb from 3 of them to saddles, and drove the bonds from 10 other starts, and found 9 paths, repeats included. One of the lowest paths was then tried in DFT. Each saddle has a negative curvature in DFT, and was followed down on both sides. A lower path, or another reaction altogether, may exist. Any barrier between the gas and the path's start wasn't searched for in DFT.", "clusters": "A value “on a cluster” is the slab's in HSE06-D3(BJ), plus the named method's less HSE06-D3(BJ)'s on C2H16Si9, which is cut from each structure around the reacting atoms, with H on its 12 cut bonds. A gas is its own cluster. Those runs are PySCF's, all-electron and scalar-relativistic (X2C), with density fitting and no counterpoise correction. The functionals are in x2c-TZVPPall with added diffuse functions, and the VV10 and rVV10 terms are evaluated on densities that were converged without them. Whatever the cluster leaves out, such as most of a molecule's binding by dispersion, stays the hybrid's. As a test of the cut, the change from r²SCAN+rVV10 to HSE06-D3(BJ) in the reaction energy differs by 0.03 eV between cluster and slab, or 1% of that value. In six other cases, ωB97M-V's values on a cluster lay a mean 0.07 eV (6%) from its values on the whole slab in our DFT code, mostly binding more, and 0.19 eV (25%) for one adsorption.", "zero_point_terms": "They are harmonic, from the vibrations of 12 atoms at and around the reacting bonds, with all the others held. Each is for r²SCAN+rVV10's own states, and needn't suit a method whose value is between others. DFT's are from central differences of 0.03 Å, which soften the turning of an X–H, so that a free H₂'s or HF's reads up to about 200i cm⁻¹. "}, "known_errors": ["This sort of step missed our check against measurements. Against the measured activation energy of acetylene's sticking on Si(001), with zero-point terms added and the lowest of our mechanisms, r²SCAN+rVV10 was 0.50 eV too low (311% of its size). On the same structures the error was 0.48 eV (302%) in HSE06-D3(BJ), 0.41 eV (255%) in rev-vdW-DF2, 0.01 eV (6%) in RPBE. An apparent activation energy of sticking is only a rough measure of the saddle's energy from the gas. These checks, and any counts of repeated searches, are from calculations in our DFT code, another code. On our DFT code's structures for 81 cases, VASP's barriers and energies differed from that code's by a mean 0.016 eV in r²SCAN+rVV10 (1.4% of their mean size), by 0.009 eV or less in HSE06-D3(BJ) and RPBE (under 1%), and by 0.031 eV in rev-vdW-DF2 (3%). In the 38 quickest of 64 cases that were repeated whole, r²SCAN+rVV10's values differed by a median 0.013 eV (1%). But three of those searches ended with another path or site, and had values up to fourfold, or 1.5 eV, apart.", "In 94 random steps of this kind, a second search with two to four times the tries found a path more than 0.1 eV lower, or one with no barrier, in 6, where barriers averaged 1.0 eV. Six slower ones hadn't ended, and neither search can find a mechanism that wasn't among its routes.", "In our DFT code, a finer k-mesh moved barriers and reaction energies by under 0.01 eV on average (under 1%), and by 0.17 eV at most.", "Energies are electronic ones, extrapolated to no smearing, with no zero-point, thermal or entropy terms and no spin–orbit coupling. They hold for this slab and coverage, and the slab's size wasn't varied for this case."], "reacting_bonds": {"site_and_mechanism": "one C atom bonds to each site", "bonds_to_form": ["C159–Si11", "C160–Si12"]}, "outcome": "One saddle was found on the path.", "values": [{"quantity": "barrier", "definition": "The energy of the saddle less that of the path's start.", "eV": {"r²SCAN+rVV10": 0.05, "HSE06-D3(BJ)": 0.06, "rev-vdW-DF2": 0.07, "RPBE": 0.0, "ωB97M-V on a cluster": 0.15}, "agreement": "The slab's 3 methods with dispersion span 0.02 eV.", "zero_point_term_to_add_eV": {"r²SCAN+rVV10": -0.01}}, {"quantity": "saddle's energy from the gas", "definition": "The energy of the saddle less that of the reactants apart. It's negative where the saddle lies below the gas's level.", "eV": {"r²SCAN+rVV10": -0.95, "HSE06-D3(BJ)": -0.96, "rev-vdW-DF2": -0.89, "RPBE": -0.23, "ωB97M-V on a cluster": -0.83}, "agreement": "The slab's 3 methods with dispersion agree on the sign, and span 0.07 eV, or 7% of r²SCAN+rVV10's value. RPBE, without dispersion, has the same sign as r²SCAN+rVV10.", "zero_point_term_to_add_eV": {"r²SCAN+rVV10": 0.06}}, {"quantity": "reverse barrier", "definition": "The energy of the saddle less that of the path's end.", "eV": {"r²SCAN+rVV10": 1.67, "HSE06-D3(BJ)": 1.72, "rev-vdW-DF2": 1.5, "RPBE": 1.57, "ωB97M-V on a cluster": 1.82}, "agreement": "The slab's 3 methods with dispersion span 0.22 eV, or 13% of r²SCAN+rVV10's value.", "zero_point_term_to_add_eV": {"r²SCAN+rVV10": -0.05}}, {"quantity": "adsorption energy", "definition": "The energy of the path's start less that of the reactants apart. It's negative where the gas binds, before it reacts. Only places near the reacting sites were searched.", "eV": {"r²SCAN+rVV10": -1.0, "HSE06-D3(BJ)": -1.02, "rev-vdW-DF2": -0.96, "RPBE": -0.23, "ωB97M-V on a cluster": -0.98}, "agreement": "The slab's 3 methods with dispersion agree on the sign, and span 0.06 eV, or 6% of r²SCAN+rVV10's value. RPBE, without dispersion, has the same sign as r²SCAN+rVV10.", "zero_point_term_to_add_eV": {"r²SCAN+rVV10": 0.07}}, {"quantity": "reaction energy", "definition": "The energy of the path's end less that of the reactants apart. It's negative where the step releases energy. The product is the minimum in which this path ends, and may not be the lowest.", "eV": {"r²SCAN+rVV10": -2.62, "HSE06-D3(BJ)": -2.69, "rev-vdW-DF2": -2.39, "RPBE": -1.8, "ωB97M-V on a cluster": -2.65}, "agreement": "The slab's 3 methods with dispersion agree on the sign, and span 0.30 eV, or 11% of r²SCAN+rVV10's value. RPBE, without dispersion, has the same sign as r²SCAN+rVV10.", "zero_point_term_to_add_eV": {"r²SCAN+rVV10": 0.11}}], "rate_constants": {"about": "log₁₀ of rates in s⁻¹ over one saddle at one site, by harmonic transition-state theory. Each takes its method's energies, and r²SCAN+rVV10's quantum vibrations of the atoms that the zero-point terms cover, with those under 50 cm⁻¹ raised to that. The spread is that of the methods with dispersion. It isn't the whole error, since tunnelling, other paths, anharmonic motion and the other atoms' entropy are left out. None is given where a barrier is too low for the theory, or from a molecule that the method binds by under 3kT. They haven't been checked against measurements, and aren't rates of growth or etching.", "tables": [{"of": "From the path's start over the saddle. The molecule can desorb instead, so this doesn't rank gases by how readily they react.", "rates": [{"celsius": 400, "log10_per_second": {"r²SCAN+rVV10": 12.1, "HSE06-D3(BJ)": 12.0, "rev-vdW-DF2": 11.9, "RPBE": null, "ωB97M-V on a cluster": 11.3}, "spread_in_decades": 0.8}, {"celsius": 600, "log10_per_second": {"r²SCAN+rVV10": 12.1, "HSE06-D3(BJ)": 12.1, "rev-vdW-DF2": 12.0, "RPBE": null, "ωB97M-V on a cluster": 11.5}, "spread_in_decades": 0.6}, {"celsius": 800, "log10_per_second": {"r²SCAN+rVV10": 12.2, "HSE06-D3(BJ)": 12.1, "rev-vdW-DF2": 12.1, "RPBE": null, "ωB97M-V on a cluster": 11.7}, "spread_in_decades": 0.5}, {"celsius": 1000, "log10_per_second": {"r²SCAN+rVV10": 12.2, "HSE06-D3(BJ)": 12.2, "rev-vdW-DF2": 12.2, "RPBE": null, "ωB97M-V on a cluster": 11.8}, "spread_in_decades": 0.4}]}, {"of": "Backwards from the path's end over the saddle.", "rates": [{"celsius": 400, "log10_per_second": {"r²SCAN+rVV10": 1.1, "HSE06-D3(BJ)": 0.7, "rev-vdW-DF2": 2.4, "RPBE": 1.9, "ωB97M-V on a cluster": 0.0}, "spread_in_decades": 2.4}, {"celsius": 600, "log10_per_second": {"r²SCAN+rVV10": 4.0, "HSE06-D3(BJ)": 3.7, "rev-vdW-DF2": 5.0, "RPBE": 4.6, "ωB97M-V on a cluster": 3.1}, "spread_in_decades": 1.9}, {"celsius": 800, "log10_per_second": {"r²SCAN+rVV10": 5.8, "HSE06-D3(BJ)": 5.5, "rev-vdW-DF2": 6.6, "RPBE": 6.2, "ωB97M-V on a cluster": 5.1}, "spread_in_decades": 1.5}, {"celsius": 1000, "log10_per_second": {"r²SCAN+rVV10": 7.0, "HSE06-D3(BJ)": 6.8, "rev-vdW-DF2": 7.7, "RPBE": 7.4, "ωB97M-V on a cluster": 6.4}, "spread_in_decades": 1.3}]}]}, "notes": ["In the potential, 9 of the 9 paths that were found reached the product with no saddle.", "HSE06-D3(BJ)'s exact exchange is on VASP's coarser grid (PRECFOCK = Fast). "], "states": {"about": "All of these are r²SCAN+rVV10's, unless a key names another method. An atom's number is its place in the cell, and a bonded neighbour is any atom within about 1.3 times the sum of the covalent radii, which at a saddle can be a mere contact. Energies count from the surface before the step, with any arriving gas far away. An imaginary wavenumber is from DFT's curvature along a direction that the optimiser's model gave, so its size is roughly a lower limit. Stiff vibrations are the harmonic ones above 1300 cm⁻¹, of the atoms around the reacting bonds alone. A slab's gap and edges are those of the whole thin slab at its k-points, surface states and underside included, so they aren't the material's own. Those points omit Γ, so they can overstate even the slab's gap, and serve only to compare states. Where a molecule has no bound empty level, its LUMO is a state of its box. The dipole is the whole cell's, and is positive where its positive end is on top. Bader's charges are left out where their basins were doubtful, and on a slab with covalent bonds between like atoms, where their signs can mislead. Hirshfeld's are on another scale, and are usually several times smaller. ", "in_order": [{"state": "the surface before the step", "is": "a minimum", "bonded_neighbours_Å": {"Si11": "Si12 2.30, Si27 2.38, Si23 2.38", "Si12": "Si11 2.30, Si28 2.33, Si24 2.33"}, "hirshfeld_charges_e": {"Si11": -0.05, "Si12": 0.11}, "gap_eV": {"r²SCAN+rVV10": 1.16, "HSE06-D3(BJ)": 1.56}, "band_edges_from_the_vacuum_eV": {"r²SCAN+rVV10": {"highest_filled": -6.06, "lowest_empty": -4.9}, "HSE06-D3(BJ)": {"highest_filled": -6.32, "lowest_empty": -4.76}}, "dipole_e_Å": -1.1}, {"state": "the arriving gas", "is": "a molecule of C₂H₄", "stiff_vibrations_per_cm": [1374, 1465, 1680, 3115, 3129, 3191, 3220], "bonded_neighbours_Å": {"C159": "H161 1.09, H162 1.09, C160 1.33"}, "hirshfeld_charges_e": {"C159": -0.09, "C160": -0.09}, "homo_lumo_gap_eV": {"r²SCAN+rVV10": 6.23, "HSE06-D3(BJ)": 7.08}}, {"state": "the path's start", "is": "a minimum", "energy_eV": -1.0, "lengths_Å": {"C159–Si11": 2.27, "C160–Si12": 3.24}, "stiff_vibrations_per_cm": [1429, 1538, 3109, 3118, 3205, 3228], "bonded_neighbours_Å": {"Si12": "Si28 2.40, Si24 2.40, Si11 2.50", "C159": "H161 1.09, H162 1.09, C160 1.37, Si11 2.27"}, "hirshfeld_charges_e": {"Si11": 0.12, "Si12": -0.06, "C159": -0.04, "C160": -0.04}, "gap_eV": {"r²SCAN+rVV10": 1.42, "HSE06-D3(BJ)": 1.83}, "dipole_e_Å": -0.79, "other_bonds_since_the_reactants": "Si11–C160 formed"}, {"state": "the saddle", "is": "a saddle", "energy_eV": -0.95, "lengths_Å": {"C159–Si11": 2.1, "C160–Si12": 2.92}, "stiff_vibrations_per_cm": [1428, 1508, 3106, 3123, 3202, 3229], "bonded_neighbours_Å": {"Si12": "Si24 2.38, Si28 2.38, Si11 2.46", "C159": "H162 1.09, H161 1.09, C160 1.39, Si11 2.10"}, "hirshfeld_charges_e": {"Si11": 0.12, "Si12": -0.07, "C159": -0.1, "C160": 0.0}, "gap_eV": {"r²SCAN+rVV10": 1.32, "HSE06-D3(BJ)": 1.7}, "dipole_e_Å": -0.76}, {"state": "the path's end", "is": "a minimum", "energy_eV": -2.62, "lengths_Å": {"C159–Si11": 1.93, "C160–Si12": 1.93}, "stiff_vibrations_per_cm": [1413, 1421, 3043, 3049, 3094, 3112], "bonded_neighbours_Å": {"Si12": "C160 1.93, Si28 2.35, Si24 2.35, Si11 2.36", "C159": "H162 1.09, H161 1.09, C160 1.56, Si11 1.93"}, "hirshfeld_charges_e": {"Si11": 0.1, "Si12": 0.1, "C159": -0.14, "C160": -0.14}, "gap_eV": {"r²SCAN+rVV10": 1.85, "HSE06-D3(BJ)": 2.29}, "dipole_e_Å": -0.89}]}, "structures": {"about": "Positions in Å of the reacting groups and the atoms that hold them, with the vacuum along +z. The slab is periodic in its plane, so two bonded atoms may be printed a cell apart. The minima and saddles are r²SCAN+rVV10's."}, "run_times": ["relaxations with the learned potential PET-MAD and D3(BJ) (158 atoms): 81 s on 8 vCPUs (AMD EPYC).", "search for the step's paths with the learned potential PET-MAD and D3(BJ) (164 atoms): 1,975 s on 16 vCPUs (AMD EPYC).", "single points of a molecule or a capped cluster in HSE06-D3(BJ), ωB97M-V, r²SCAN+rVV10, in a triple-zeta basis, in PySCF, 2 runs (6 to 21 atoms): 27 to 257 s each on 8 vCPUs (AMD EPYC).", "single points of a molecule or a capped cluster in HSE06-D3(BJ), ωB97M-V, r²SCAN+rVV10, in a triple-zeta basis, in PySCF, 3 runs (27 atoms): 213 to 264 s each on 16 vCPUs (AMD EPYC, Intel Xeon)."]}